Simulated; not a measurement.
{"material": "Im-3m Ta(110) on P4₂/n Hf₃Ge(110)", "family": "joints between two conductors", "design": {"substrate": "Hf3Ge", "film": "Ta", "fit": 1}, "method": "One abrupt interface between two stoichiometric slabs in vacuum, at 0 K, with the film strained to the substrate. Indices are on the axes of each space group's standard setting. Each crystal was relaxed beforehand in r²SCAN+rVV10 in VASP. The learned potential PET-MAD ranked its faces and endings, and with D3 chose the arrangement, and but for magnetic metals and some other magnets set the film's thinning and inner displacements and each slab's far face, which DFT holds as they are. r²SCAN+rVV10 in our DFT code (PAW, 480 eV, dipole correction) relaxed up to 6 Å on each side of the interface, and the same atoms of each slab alone, for up to three pairs of endings. The values are those of the pair with the highest work of separation less the cost of its two cuts, which is the potential's less what the bare slabs gain in DFT.", "check_against_measurements": {"summary": "The works were compared with published values for 30 pairs. The 6 pairs of solid elements, whose values rest on estimated surface energies, were 0.27 J/m² off (root mean square), but the 24 of a metal on a carbide, nitride or boride, mostly measured as liquid drops and then raised by 28% (the median by which the solid metals' calculated surface energies exceed their liquids' measured surface tensions), were 1.3 J/m² too high on average, and their differences hardly beat predicting none (1.15 against 1.26 J/m²). The work functions of 41 faces, nearly all of elements, were 0.31 eV off, and 0.11 eV too low on average. Works between other compounds, and the distance, are unchecked. About a fifth of the library was added after this comparison: most of its magnets, ordered alloys and semimetals, every crystal of over 24 atoms, and those with Pr, Nd or a noble gas.", "properties": {"work of separation": {"bar": "missed, with an error in a change of 1.18 J/m², against a bar of 0.45 and 1.44 for predicting no change", "least_change_taken_as_resolved": "1.45 J/m²"}, "contact potential": {"bar": "missed, with an error in a change of 0.41 eV, against a bar of 0.30 and 0.82 for predicting no change", "least_change_taken_as_resolved": "0.45 eV"}}}, "warnings": ["Only those faces of Hf₃Ge that have small cells were tried, so it may have one of lower energy.", "Nothing tests how far the two crystals would react in time, or whether this interface could be grown. Other faces, endings or oxygen contents can give very different values."], "substrate": {"formula": "Hf3Ge", "space_group": "P4_2/n", "lattice_lengths_A": [10.888, 10.888, 5.394], "face": "(110)", "cells_in_the_ending": 1, "outer_planes_before_relaxing": "Hf₄, Hf₄ at 0.5 Å, Hf₂ at 1.7 Å, Ge₂ at 2.2 Å", "on_the_relaxed_bare_face": "each element's outermost atom lies at a depth of 0.0 Å for Hf and 2.3 Å for Ge", "bare_work_function_eV": 3.91}, "film": {"formula": "Ta", "space_group": "Im-3m", "lattice_lengths_A": [3.294, 3.294, 3.294], "face": "(110)", "cells_in_the_ending": 1, "outer_planes_before_relaxing": "Ta, Ta at 2.3 Å", "note": "The lattice lengths are the unstrained crystal's, and the bare levels the strained film's.", "bare_work_function_eV": 4.97}, "fit": "11 cells of Ta(110) on 1 of Hf₃Ge(110), with [1-13] along [001], in 83.0 Å² and 119 atoms; the film is strained by −0.3% and −1.3% in the plane and +1.0% along its normal", "values": {"work_of_separation_J_per_m2": 4.35, "shortest_distance_across_A": 2.76, "contact_potential_eV": 1.05}, "standard_errors": {}, "definitions": {"work_of_separation_J_per_m2": "The energy to part the interface into two relaxed slabs, with the film still strained.", "shortest_distance_across_A": "The shortest distance between an atom of the substrate and one of the film.", "contact_potential_eV": "The film's work function less the substrate's, on the bare faces that join."}, "search": ["the learned potential PET-MAD, with D3's dispersion, relaxed 30 placings of 3 pairs of endings, and has a work of separation of 4.52 J/m² for this one", "Hf₃Ge ends, before relaxing and in one cell of its face, in Hf₄, Hf₄ at 0.5 Å, Hf₂ at 1.7 Å, Ge₂ at 2.2 Å"], "other_endings": ["in the same DFT with Hf₃Ge ending in Hf₄, Hf₂Ge₂ at 0.5 Å, Ge₂ at 1.1 Å, Hf₂ at 1.6 Å, which ranks 0.33 J/m² behind: contact potential +1.40 eV and work of separation 3.94 J/m², with a bare work function of 3.57 eV for Hf₃Ge and Ta–Ge nearest across (its joined cell's furthest atom, of Ge, moved 0.61 Å)", "in the same DFT with Hf₃Ge ending in Hf₂, Ge₂ at 0.5 Å, Hf₂Ge₂ at 1.1 Å, Hf₄ at 1.6 Å, which ranks 0.64 J/m² behind: contact potential +1.28 eV and work of separation 3.72 J/m², with a bare work function of 3.68 eV for Hf₃Ge and Ta–Ge nearest across (its joined cell's furthest atom, of Hf, moved 0.67 Å)"], "bonding": "shortest distance across 2.76 Å (Ta–Hf, the film's atom first); contacts within 1.17 times their covalent radii and 0.7 Å of both atoms' shortest: Ta–Hf 34.9 per nm² at 2.76–3.59 Å", "structure": {"cell_A": [[5.394, 0.0, 0.0], [0.0, 15.397, 0.0], [0.0, 0.0, 38.4]], "symbols": "Hf Hf Ge Ge Hf Hf Ge Ge Hf Hf Hf Hf Hf Hf Hf Hf Ge Ge Hf Hf Ge Ge Hf Hf Hf Hf Hf Hf Hf Hf Hf Hf Hf Hf Ge Ge Hf Hf Ge Ge Hf Hf Hf Hf Hf Hf Hf Hf Ge Ge Hf Hf Ge Ge Hf Hf Hf Hf Hf Hf Hf Hf Hf Hf Ta Ta Ta Ta Ta Ta Ta Ta Ta Ta Ta Ta Ta Ta Ta Ta Ta Ta Ta Ta Ta Ta Ta Ta Ta Ta Ta Ta Ta Ta Ta Ta Ta Ta Ta Ta Ta Ta Ta Ta Ta Ta Ta Ta Ta Ta Ta Ta Ta Ta Ta Ta Ta Ta Ta", "substrate_atoms": 64, "positions_from_the_learned_potential_A": [[5.31, 3.61, 6.56], [2.78, 11.31, 6.56], [3.96, 1.28, 6.78], [4.13, 8.98, 6.78], [1.29, 0.91, 7.39], [1.4, 8.61, 7.39], [1.28, 5.86, 7.35], [1.41, 13.56, 7.35], [4.02, 6.43, 7.78], [4.07, 14.13, 7.78], [2.7, 3.6, 8.01], [5.39, 11.29, 8.01], [0.02, 4.12, 9.5], [2.67, 11.82, 9.49], [4.2, 1.31, 9.59], [3.89, 9.01, 9.58], [1.54, 1.88, 9.97], [1.16, 9.58, 9.97], [1.5, 6.84, 9.98], [1.2, 14.54, 9.98], [4.23, 6.46, 10.57], [3.86, 14.15, 10.57], [2.84, 4.04, 11.13], [5.26, 11.74, 11.13], [2.72, 0.79, 12.3], [5.37, 8.48, 12.3], [0.14, 2.39, 12.37], [2.56, 10.09, 12.37], [2.56, 13.01, 12.75], [0.14, 5.31, 12.75], [5.37, 14.61, 12.83], [2.72, 6.91, 12.83], [5.25, 11.36, 14.02], [2.84, 3.66, 14.02], [3.85, 8.95, 14.52], [4.24, 1.25, 14.52], [1.2, 8.57, 15.12], [1.5, 0.87, 15.12], [1.16, 13.51, 15.15], [1.54, 5.81, 15.15], [3.89, 14.11, 15.47], [4.2, 6.41, 15.48], [2.67, 11.28, 15.65], [0.02, 3.58, 15.67], [5.39, 11.77, 17.2], [2.68, 4.08, 17.23], [4.13, 8.98, 17.29], [3.96, 1.28, 17.3], [1.5, 9.59, 17.69], [1.2, 1.88, 17.7], [1.61, 14.47, 17.66], [1.11, 6.8, 17.67], [4.33, 14.1, 18.18], [3.78, 6.41, 18.18], [2.85, 11.65, 19.13], [5.25, 3.95, 19.1], [2.52, 8.5, 20.1], [0.25, 0.7, 20.04], [5.29, 10.08, 19.96], [2.85, 2.33, 20.02], [2.3, 5.4, 20.2], [0.38, 13.02, 20.19], [5.14, 7.06, 20.36], [2.95, 14.63, 20.39], [1.3, 10.9, 31.84], [2.77, 11.6, 29.61], [1.3, 10.9, 27.23], [2.76, 11.61, 24.83], [1.35, 10.94, 22.36], [1.79, 13.7, 31.84], [3.26, 14.4, 29.61], [1.79, 13.7, 27.23], [3.23, 14.42, 24.91], [1.7, 13.7, 22.72], [4.24, 12.3, 31.84], [0.32, 13.0, 29.61], [4.24, 12.3, 27.23], [0.27, 12.98, 24.88], [4.14, 12.26, 22.4], [2.28, 1.1, 31.84], [3.75, 1.81, 29.61], [2.28, 1.11, 27.23], [3.74, 1.83, 24.84], [2.2, 1.1, 22.57], [4.73, 15.1, 31.84], [0.81, 0.41, 29.61], [4.73, 15.1, 27.23], [0.78, 0.41, 24.9], [4.69, 15.1, 22.62], [2.77, 3.9, 31.84], [4.24, 4.61, 29.61], [2.77, 3.91, 27.23], [4.26, 4.61, 24.88], [2.82, 3.89, 22.6], [5.22, 2.5, 31.84], [1.3, 3.21, 29.61], [5.22, 2.51, 27.23], [1.27, 3.19, 24.83], [5.23, 2.54, 22.31], [3.26, 6.7, 31.84], [4.73, 7.41, 29.61], [3.26, 6.7, 27.23], [4.76, 7.41, 24.91], [3.27, 6.74, 22.61], [0.32, 5.3, 31.84], [1.79, 6.01, 29.61], [0.32, 5.31, 27.23], [1.81, 5.99, 24.9], [0.33, 5.28, 22.54], [3.75, 9.5, 31.84], [5.22, 10.2, 29.61], [3.75, 9.5, 27.23], [5.25, 10.21, 24.84], [3.84, 9.48, 22.52], [0.81, 8.1, 31.84], [2.28, 8.8, 29.61], [0.81, 8.1, 27.23], [2.32, 8.82, 24.87], [0.89, 8.16, 22.64]], "relaxed_positions_A": [[5.31, 3.61, 6.56], [2.78, 11.31, 6.56], [3.96, 1.28, 6.78], [4.13, 8.98, 6.78], [1.29, 0.91, 7.39], [1.4, 8.61, 7.39], [1.28, 5.86, 7.35], [1.41, 13.56, 7.35], [4.02, 6.43, 7.78], [4.07, 14.13, 7.78], [2.7, 3.6, 8.01], [5.39, 11.29, 8.01], [0.02, 4.12, 9.5], [2.67, 11.82, 9.49], [4.2, 1.31, 9.59], [3.89, 9.01, 9.58], [1.54, 1.88, 9.97], [1.16, 9.58, 9.97], [1.5, 6.84, 9.98], [1.2, 14.54, 9.98], [4.23, 6.46, 10.57], [3.86, 14.15, 10.57], [2.84, 4.04, 11.13], [5.26, 11.74, 11.13], [2.72, 0.79, 12.3], [5.37, 8.48, 12.3], [0.14, 2.39, 12.37], [2.56, 10.09, 12.37], [2.56, 13.01, 12.75], [0.14, 5.31, 12.75], [5.37, 14.61, 12.83], [2.72, 6.91, 12.83], [5.25, 11.36, 14.02], [2.84, 3.66, 14.02], [3.85, 8.95, 14.52], [4.24, 1.25, 14.52], [1.2, 8.57, 15.12], [1.5, 0.87, 15.12], [1.16, 13.51, 15.15], [1.54, 5.81, 15.15], [3.9, 14.09, 15.48], [4.2, 6.4, 15.49], [2.67, 11.27, 15.62], [0.02, 3.58, 15.65], [5.4, 11.77, 17.18], [2.68, 4.08, 17.22], [4.13, 8.98, 17.31], [3.95, 1.28, 17.31], [1.5, 9.58, 17.69], [1.2, 1.87, 17.7], [1.6, 14.46, 17.69], [1.11, 6.77, 17.7], [4.32, 14.1, 18.19], [3.78, 6.41, 18.21], [2.87, 11.64, 19.1], [5.23, 3.94, 19.07], [2.53, 8.47, 20.1], [0.22, 0.71, 20.06], [5.3, 10.08, 19.98], [2.86, 2.31, 20.03], [2.26, 5.41, 20.23], [0.38, 13.0, 20.19], [5.14, 7.06, 20.42], [2.91, 14.64, 20.43], [1.29, 10.92, 31.87], [2.77, 11.63, 29.64], [1.3, 10.93, 27.26], [2.77, 11.63, 24.88], [1.35, 10.96, 22.4], [1.78, 13.72, 31.87], [3.26, 14.43, 29.64], [1.79, 13.73, 27.26], [3.21, 14.43, 24.95], [1.64, 13.71, 22.75], [4.24, 12.32, 31.87], [0.31, 13.03, 29.64], [4.24, 12.33, 27.26], [0.26, 13.0, 24.94], [4.15, 12.26, 22.42], [2.27, 1.12, 31.87], [3.75, 1.83, 29.64], [2.28, 1.13, 27.26], [3.72, 1.85, 24.9], [2.16, 1.12, 22.61], [4.73, 15.12, 31.87], [0.8, 0.43, 29.64], [4.73, 15.13, 27.26], [0.77, 0.44, 24.96], [4.63, 15.14, 22.65], [2.76, 3.92, 31.87], [4.24, 4.63, 29.64], [2.77, 3.93, 27.26], [4.26, 4.63, 24.93], [2.84, 3.89, 22.6], [5.22, 2.52, 31.87], [1.29, 3.23, 29.64], [5.22, 2.53, 27.26], [1.28, 3.23, 24.89], [5.24, 2.56, 22.33], [3.25, 6.72, 31.87], [4.73, 7.43, 29.64], [3.26, 6.73, 27.26], [4.77, 7.44, 24.97], [3.28, 6.76, 22.67], [0.31, 5.32, 31.87], [1.78, 6.03, 29.64], [0.31, 5.33, 27.26], [1.81, 6.02, 24.96], [0.34, 5.28, 22.59], [3.74, 9.52, 31.87], [5.22, 10.23, 29.64], [3.75, 9.53, 27.26], [5.24, 10.24, 24.89], [3.86, 9.5, 22.53], [0.8, 8.12, 31.87], [2.28, 8.83, 29.64], [0.8, 8.13, 27.26], [2.31, 8.84, 24.92], [0.92, 8.19, 22.66]], "largest_force_eV_per_A": 0.022}, "run_times": ["structure search with the learned potential PET-MAD and D3 (119 atoms): 237 s on 16 vCPUs (AMD EPYC).", "r²SCAN+rVV10 relaxation of a slab in our DFT code, 7 runs (55 to 119 atoms): 89 to 1,484 s each on 16 vCPUs (AMD EPYC, Intel Xeon).", "r²SCAN+rVV10 single point of a slab in our DFT code, 7 runs (55 to 119 atoms): 42 to 425 s each on 16 vCPUs (AMD EPYC)."]}